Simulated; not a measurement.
{"formula": "ZnFe3O(PO4)3", "space_group": "P2_1/m", "property": "relaxed structure and formation energy", "method": {"name": "r²SCAN+U (U = 2.5 eV on Fe)", "program": "dft", "known_error": "On oxides and halides with a U in our tests, it missed measured formation enthalpies by 0.03 eV per atom and volumes by 1% on average. Its competing phases and elements may have used any of our builds. Put on one zero, their energies agreed within 0.13 meV per atom in nine of ten, but about one magnetic run in fifty ended in another state."}, "notes": ["The hull is built from a list of measured and predicted phases of these elements, in the same method. Most of those were relaxed by a learned potential and then loosely by DFT, which in a few left the potential's cell as it was.", "The energies of the metals with a U, and of O₂, F₂ and Cl₂, each have a shift that is fitted to measured formation enthalpies.", "A label such as Fe1 counts that element's sites, in the structure's order.", "The formation energy is relative to hcp Zn, Fe's fitted energy, black P (measured enthalpies usually start from red P or else from white P, which lies higher) and O₂'s fitted energy.", "In our tests on oxides, the gap in r²SCAN with a U missed measured ones by 0.5 eV on average, and was about as often too wide as too narrow.", "r²SCAN+U can choose the wrong magnetic order, or give one to a crystal that really has none."], "structure": {"cell": {"a": 7.602, "b": 6.325, "c": 9.855, "beta": 102.44}, "sites": [["Zn", "2e", 0.3729, 0.25, 0.7983], ["Fe", "2a", 0, 0, 0], ["Fe", "2e", 0.3465, 0.25, 0.2223], ["Fe", "2e", 0.7875, 0.25, 0.4149], ["P", "2e", 0.2198, 0.25, 0.5105], ["P", "2e", 0.6741, 0.25, 0.0906], ["P", "2e", 0.7361, 0.25, 0.7461], ["O", "2e", 0.0338, 0.25, 0.4133], ["O", "2e", 0.1236, 0.25, 0.1033], ["O", "2e", 0.3607, 0.25, 0.4223], ["O", "2e", 0.4905, 0.25, -0.0082], ["O", "2e", 0.6172, 0.25, 0.235], ["O", "2e", 0.7865, 0.25, 0.6051], ["O", "2e", 0.9123, 0.25, 0.8604], ["O", "4f", 0.2139, 0.5491, 0.9133], ["O", "4f", 0.247, 0.0634, 0.6153], ["O", "4f", 0.3809, 0.5608, 0.2333]], "relaxed_in": "r²SCAN+U (U = 2.5 eV on Fe)", "before_relaxation": {"source": "a calculated one from the Materials Project", "space_group": "P2_1/m", "cell": {"a": 7.673, "b": 6.354, "c": 10.091, "beta": 100.56}, "sites": [["Zn", "2e", 0.3748, 0.25, 0.8212], ["Fe", "2a", 0, 0, 0], ["Fe", "2e", 0.3544, 0.25, 0.2061], ["Fe", "2e", 0.785, 0.25, 0.4329], ["P", "2e", 0.2185, 0.25, 0.4988], ["P", "2e", 0.6791, 0.25, 0.1103], ["P", "2e", 0.7282, 0.25, 0.7606], ["O", "2e", 0.027, 0.25, 0.4173], ["O", "2e", 0.1208, 0.25, 0.0973], ["O", "2e", 0.3462, 0.25, 0.3982], ["O", "2e", 0.4893, 0.25, 0.023], ["O", "2e", 0.6291, 0.25, 0.2528], ["O", "2e", 0.7782, 0.25, 0.6222], ["O", "2e", 0.904, 0.25, 0.8693], ["O", "4f", 0.2159, 0.5439, 0.9027], ["O", "4f", 0.2539, 0.06, 0.5974], ["O", "4f", 0.39, 0.5628, 0.2125]]}}, "values": {"formation_energy_eV_per_atom": -2.121, "energy_above_hull_meV_per_atom": 40, "band_gap_eV": 2.28, "gap_is_direct": false, "least_direct_gap_eV": 2.41, "density_g_per_cm3": 3.83, "volume_Å3_per_atom": 11.57, "magnetic_order": "ferrimagnetic", "kind_of_order_is_decided_in_this_method": true, "net_moment_μB_per_formula_unit": 5.0, "dimensions_of_bonding": 3, "is_polar": false, "nearest_neighbours_Å": {"P–O": 1.52, "Fe–O": 1.84, "Zn–O": 1.92}, "neighbours": {"Zn": "7 O (1 at 1.92, 4 at 2.20 to 2.30 and 2 at 2.63 Å)", "Fe1": "6 O (2 at 2.00, 2 at 2.02 and 2 at 2.11 Å) [FeO₆ octahedron, angles 78 to 102°]", "Fe2 and Fe3": "5 O at 1.84 to 2.03 Å [more O from 2.73 Å]", "P1, P2 and P3": "4 O at 1.52 to 1.57 Å", "O1, O3 and O6": "1 P at 1.52 to 1.53 Å and 1 Fe at 1.88 to 1.95 Å (P–O–Fe 133 to 166°)", "O2": "3 Fe (1 at 1.84 and 2 at 2.00 Å)", "O4": "1 P at 1.52 Å and 1 Zn at 1.92 Å (P–O–Zn 143°)", "O5 and O7": "1 P at 1.55 to 1.57 Å and 2 Fe at 1.96 to 2.11 Å", "O8": "1 P at 1.53 Å, 1 Fe at 2.02 Å (P–O–Fe 130°) and 1 Zn at 2.63 Å", "O9 and O10": "1 P at 1.53 to 1.55 Å, 1 Fe at 1.98 to 2.01 Å and 1 Zn at 2.20 to 2.30 Å"}, "shortest_distances_of_other_pairs_Å": {"Zn–P": 2.82, "Fe–Fe": 3.16, "Zn–Fe": 3.84}, "lowest_mixture_of_other_formulas": [{"formula": "FePO4", "space_group": "P-1", "share_of_atoms": 0.7, "formation_energy_eV_per_atom": -2.197, "structure_is_from": "the Materials Project"}, {"formula": "Zn3(PO4)2", "space_group": "C2/c", "share_of_atoms": 0.217, "formation_energy_eV_per_atom": -2.224, "structure_is_from": "the Materials Project"}, {"formula": "Fe2O3", "space_group": "R-3c", "share_of_atoms": 0.083, "formation_energy_eV_per_atom": -1.703, "structure_is_from": "the Materials Project"}], "energy_above_that_mixture_meV_per_atom": 40}, "notes_on_the_results": {"notes": ["DFT reaches this structure both by itself and after a learned potential has taken the relaxation's first steps. No distortion of lower symmetry was looked for, except any that an order of spins or orbitals brings, so the crystal may be unstable against one.", "Through its 7 O, Zn shares edges with 2 P, and corners with 6 Fe and 3 P. Through its 6 O, Fe1 shares edges with 2 Fe, and corners with 2 Zn, 2 Fe (Fe–O–Fe 126°) and 4 P. Through its 5 O, Fe2 shares corners with 2 Zn, 3 Fe (Fe–O–Fe 121 to 126°) and 4 P. Through its 5 O, Fe3 shares corners with 2 Zn, 1 Fe (Fe–O–Fe 121°) and 5 P. Through its 4 O, P1 shares an edge with 1 Zn, and corners with 4 Fe. Through its 4 O, P2 shares corners with 3 Zn and 4 Fe. Through its 4 O, P3 shares an edge with 1 Zn, and corners with 5 Fe.", "The FePO₄ in the mixture lies 17 meV per atom below a measured form, which is in space group P3_121 (COD 1518115).", "No other structure of this formula was found to lie lower.", "Occupations of the d shells' natural orbitals, out of 1 for each spin, with U = 2.5 eV on Fe: Fe1, majority 1.00 × 2, 0.99 × 3 and minority 0.28, 0.20, 0.12, 0.07, 0.06; Fe2, majority 1.00, 0.99 × 4 and minority 0.25, 0.19, 0.14, 0.12, 0.07; Fe3, majority 0.99 × 5 and minority 0.23, 0.18, 0.14, 0.11, 0.09.", "The band gap runs from the top of the valence bands at the zone-boundary point k = (0.5, 0, −0.5) in the majority spin to the bottom of the conduction bands at the zone-boundary point k = (0.5, 0.5, 0) in the other. The least direct gap within one spin lies at a point near k = (0.04, 0.46, 0.43). Here k is in the reciprocal axes of the conventional cell."]}, "run_times": {"relaxation_and_ground_state": ["The learned potential PET-OMat, first guess at the structure, which DFT may not use (40 atoms): 14 s on 4 vCPUs (AMD EPYC).", "r²SCAN+U single point, 43 runs (spin-polarised): from 12 s (40 atoms, 18 k-points, light settings) to 1.9 min (80 atoms, 48 k-points) on 16 vCPUs (Intel Xeon), summing to 22 min.", "r²SCAN+U relaxation, 4 runs (spin-polarised): from 34 s (40 atoms, 18 k-points, 8 steps) to 61 s (40 atoms, 18 k-points, 6 steps) on 16 vCPUs (Intel Xeon), summing to 3.5 min.", "r²SCAN+U single point (40 atoms, 18 k-points, light settings): 72 s on 4 vCPUs (Intel Xeon).", "r²SCAN+U single point with band energies, 3 runs (40 atoms, 96 k-points, spin-polarised): from 69 s (bands at 51 k-points) to 2.8 min (bands at 77 k-points) on 16 vCPUs (Intel Xeon), summing to 5.4 min.", "Together these used 8.2 vCPU-hours."]}}